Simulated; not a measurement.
{"formula": "FePd5As", "space_group": "P4/mmm", "property": "magnetic ground state among collinear orders", "method": {"name": "r²SCAN", "program": "dft", "known_error": "On metals of V to Ni other than oxides and halides in our tests, it told rightly whether a magnet has a net moment or is an antiferromagnet in 82 of 96, made strong magnets' net moments 14% too large on average, and gave moments to 13 of 22 that have no magnetic order. Its competing phases and elements may have used one too. Put on one zero, their energies agreed within 0.13 meV per atom in nine of ten, but about one magnetic run in fifty ended in another state."}, "notes": ["The moments are spins alone, and a site's is that within a sphere whose radius is about 0.4 of its atom's shortest bond.", "A label such as Pd1 counts that element's sites, in the structure's order.", "Plain r²SCAN's moments in the antiferromagnetic metals that we tested were about right where the measured ones are large, but 1 to 2 μB too high where those are about 2 μB or less. Plain r²SCAN also gives moments, small or large, to many metals that have no magnetic order."], "caution": "Some of these results are doubtful; see the notes after them.", "values": {"magnetic_order": "antiferromagnetic", "kind_of_order_is_decided_in_this_method": true, "net_moment_μB_per_formula_unit": 0.0, "site_moments_μB": {"Fe": [3.66, -3.66], "Pd1": [0.21, -0.21], "Pd2": [0.16, -0.16]}, "list_of_orders": [{"order": "the ground state's order (spins opposed in none of the Fe–Fe pairs at 3.94 Å and all at 6.90 Å)", "energy_meV_per_magnetic_atom": -32}, {"order": "spins opposed in half of the Fe–Fe pairs at 3.94 Å and none at 6.90 Å", "energy_meV_per_magnetic_atom": -18.4}, {"order": "spins opposed in half of the Fe–Fe pairs at 3.94 Å and all at 6.90 Å", "energy_meV_per_magnetic_atom": -16.5}, {"order": "parallel spins", "energy_meV_per_magnetic_atom": 0}, {"order": "spins opposed in all of the Fe–Fe pairs at 3.94 Å and none at 6.90 Å", "energy_meV_per_magnetic_atom": 8.3}]}, "structure": {"cell": {"a": 3.936, "c": 6.92}, "sites": [["Fe", "1a", 0, 0, 0], ["Pd", "1c", 0.5, 0.5, 0], ["Pd", "4i", 0, 0.5, 0.2772], ["As", "1d", 0.5, 0.5, 0.5]], "relaxed_in": "r²SCAN", "starting_structure": "a calculated one from the Open Quantum Materials Database"}, "ground_state": {"method": "r²SCAN", "program": "dft", "energy_above_hull_meV_per_atom": 0}, "notes_on_the_results": {"notes": ["By their coarse meshes of k-points, the list's energies can be several meV off.", "Spins are parallel out to 5.57 Å, and opposed in all of the Fe–Fe pairs at 6.92 Å and in none at 7.87 Å. The spins form alternating (001) layers, 6.9 Å apart.", "This is the lowest state found from seven collinear starts. The list's distances and energies, per Fe, are from rougher runs with fewer k-points, on the structure relaxed from parallel spins. With the two compared states relaxed and with the full k-points, this state lies 42 meV per Fe below parallel spins. The list leaves out further states, from +19.5 up."]}}